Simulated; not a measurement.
{"material": "amorphous C₈₁Si₁₉ at 2.140 g/cm³", "nominal_atomic_percent": {"C": 81.0, "Si": 19.0}, "how_its_cells_were_made": "Learned potentials (NEPs) cooled 6 melts of about 100 atoms (starting temperature 4000 to 4300 K) at 35 to 150 K/ps, at the stated density. Of several coolings of each, the amorphous one of lowest energy was annealed by the learned potential PET-MAD. The amorphous ones were 4 from NEP89. VASP, in r²SCAN+rVV10 without spin, then relaxed each glass's atoms at 0 K. Springs hindered gas molecules from forming while it was hot. The density is an input. So fast a quench leaves far more dangling bonds than a real film has, and the composition may really crystallise or unmix.", "cells": 4, "density": {"method": "It's an input.", "g_per_cm3": 2.14}, "pressure": {"method": "The static pressure at that density, in r²SCAN+rVV10 by our DFT code.", "known_error": "It was within 1.5 GPa of VASP's in 19 films. It depends on the quench, and isn't a prediction of a deposited film's stress.", "gpa": -3.9}, "thermal_conductivity": {"method": "Calculated by the harmonic theory of Allen and Feldman, in r²SCAN+rVV10 without spin, by our plane-wave PAW DFT code. That relaxed each cell's atoms again at its volume, to 0.003 eV/Å, and found its force constants by perturbation theory, at 500 eV and the k-point (¼, ¼, ¼). They were interpolated to 4×4×4 wavevectors. The long-ranged forces of the Born charges are left out in every cell, where the filled and empty levels at that k-point, which may be a defect's, lie within 0.5 eV, and the levels there are smeared by 0.05 eV. A mode's diffusivity sums its couplings to the others by the heat flux, and we gave that sum's delta function a Gaussian's standard deviation of 2.2 meV, which is four spacings of the lower half of the modes. The modes have Bose–Einstein statistics, and the structure is frozen at every temperature. Anharmonicity, the long free paths of sound waves, any electrons' heat and a film's interfaces are left out.", "known_error": "It failed its check, and can read far too low. For 17 films of silicon nitride, silicon and carbon at room temperature, it gave a median 0.7 of the measured value, and 0.4 to 1.0 for eight in ten. It told them apart no better than one constant does. Hydrogenated silicon came out at a third of the measured value, and a bulk diamond-like carbon at under a tenth. Three carbon films read 0.8 to 1.5 at room temperature, and 0.4 to 0.9 at 100 K.", "numerical_tests": "In tests on ten networks' cells, more k-points moved the value at 300 K by 1% or less, and the Born charges' forces by up to 3%. Twice the atoms raised silicon's by 11%. VASP's force constants, with our own sum, agreed within about 1% in one cell.", "cautions": ["Some of these results are doubtful; see the notes after them."], "at_300_k_w_per_m_k": 1.11, "its_standard_error_over_the_cells": 0.04, "by_cell_at_300_k_w_per_m_k": {"1": 1.03, "2": 1.08, "3": 1.2, "4": 1.11}, "thermal_diffusivity_at_300_k_mm2_per_s": 0.668, "by_temperature_w_per_m_k": {"100 K": 0.386, "150 K": 0.628, "200 K": 0.827, "250 K": 0.984, "300 K": 1.11, "400 K": 1.28, "500 K": 1.38, "600 K": 1.45}, "notes_on_the_results": {"cautions": ["In every cell, halving or doubling the Gaussian changes the value at 100 K by 11 to 16%."]}}, "minimum_thermal_conductivity": {"method": "Cahill and Pohl's formula, for comparison, with the speeds of sound from Voigt's averages of VASP's r²SCAN+rVV10 elastic constants. For those a learned potential proposed how the ions follow a strain.", "known_error": "For 17 films, the value at 300 K was a median 0.75 of the measured one, and 0.55 to 1.5 for eight in ten. It told them apart no better than one constant does.", "longitudinal_and_transverse_speeds_km_per_s": [10.2, 6.03], "at_300_k_w_per_m_k": 1.6, "at_high_temperature_w_per_m_k": 2.4}, "thermodynamics": {"method": "Our harmonic sums over the same r²SCAN+rVV10 modes of our DFT code, at constant volume.", "known_error": "They weren't checked against measurements. They leave out anharmonicity, expansion, the glass transition and the configurational entropy.", "heat_capacity_j_per_g_k": {"100 K": 0.176, "150 K": 0.339, "200 K": 0.498, "250 K": 0.644, "300 K": 0.774, "400 K": 0.985, "500 K": 1.14, "600 K": 1.25}, "vibrational_entropy_at_300_k_j_per_k_and_mole_of_atoms": 8.45, "zero_point_energy_mev_per_atom": 137.0}, "vibrations": {"method": "Our sums over the same harmonic r²SCAN+rVV10 modes and Allen–Feldman diffusivities of our DFT code, with the cells pooled. A participation ratio is 1 where all atoms share a mode's energy equally.", "known_error": "They weren't checked against measurements. In four cells of various glasses, VASP's wavenumbers agreed within about 5 cm⁻¹ (root mean square). So small a cell describes the lowest band poorly, and overstates a localised mode's participation ratio.", "columns": ["per cent of the modes", "their mean diffusivity in mm²/s", "per cent of the conductivity at 300 K", "their mean participation ratio at Γ"], "by_wavenumber_per_cm": {"0 to 200": [6.9, 1.249, 26.7, 0.31], "200 to 400": [18.3, 0.779, 38.3, 0.36], "400 to 600": [18.9, 0.555, 21.6, 0.42], "600 to 800": [17.7, 0.391, 9.5, 0.41], "800 to 1000": [10.8, 0.307, 2.8, 0.26], "1000 to 1200": [8.9, 0.185, 0.8, 0.22], "1200 to 1400": [10.8, 0.095, 0.3, 0.18], "1400 to 1600": [6.9, 0.047, 0.0, 0.11], "1600 to 1800": [0.5, 0.005, 0.0, 0.05], "1800 to 2000": [0.1, 0.0, 0.0, 0.02], "2000 to 2200": [0.2, 0.0, 0.0, 0.02]}}, "notes_on_the_results": {"remarks": ["2 of the 6 melts ended with crystallites or stacked layers, and are left out."]}, "run_times": ["r²SCAN+rVV10 relaxation, perturbation theory and Allen–Feldman sums in our DFT code, 4 runs (100 atoms): 374 to 465 s each on 16 vCPUs (AMD EPYC)."]}